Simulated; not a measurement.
{"formula": "CrPdAu2", "space_group": "Fm-3m", "property": "relaxed structure and formation energy", "method": {"name": "r²SCAN", "program": "dft", "known_error": "On magnetic metals in our tests, it missed measured formation enthalpies by 0.08 eV per atom and volumes by 2% on average. Its competing phases and elements may have used any of our builds. Put on one zero, their energies agreed within 0.13 meV per atom in nine of ten, but about one magnetic run in fifty ended in another state."}, "notes": ["A learned potential took the relaxation's first steps, and DFT finished it. No distortion of lower symmetry was looked for, except any that an order of spins or orbitals brings, so the crystal may be unstable against one.", "The values with spin–orbit coupling rest on a further run, with no atom moved and the spins started along c. All the others leave it out.", "The hull is built from a list of measured and predicted phases of these elements, in the same method. Most of those were relaxed by a learned potential and then loosely by DFT, which in a few left the potential's cell as it was.", "In our tests the cohesive energies of 22 transition metals missed by 0.4 eV per atom on average, and a compound carries its elements' errors in proportion.", "The states at the Fermi level are averaged over about 0.1 eV.", "The formation energy is relative to antiferromagnetic bcc Cr, fcc Pd (ferromagnetic in r²SCAN, unlike the real metal; the moments lower that metal by about 10 meV per Pd atom) and fcc Au.", "Our list of phases has no other structure of this formula, so none was compared.", "r²SCAN puts the magnetic metals Cr, Fe and Co too low in energy beside many of their compounds, so one that has been made can seem unstable, most of all where that element is among its competing phases. In our tests, the formation energies of CoSb, Co₂P, Zr₂Co, HfCo₂, FeGe, FeSi and Cr₃Si lay about 0.1 to 0.2 eV per atom above measured ones, but those of Pt's alloys with Cr or Fe (CrPt₃, FePt, FePt₃ and Fe₃Pt) lay about as far below.", "r²SCAN can give a metal moments that are too large, or that the real one lacks, and can choose the wrong order."], "structure": {"cell": {"a": 6.419}, "sites": [["Cr", "4a", 0, 0, 0], ["Pd", "4b", 0.5, 0.5, 0.5], ["Au", "8c", 0.25, 0.25, 0.25]], "relaxed_in": "r²SCAN", "before_relaxation": {"source": "a calculated one from the Open Quantum Materials Database", "space_group": "Fm-3m", "cell": {"a": 6.456}, "sites": [["Cr", "4a", 0, 0, 0], ["Pd", "4b", 0.5, 0.5, 0.5], ["Au", "8c", 0.25, 0.25, 0.25]]}}, "values": {"formation_energy_eV_per_atom": -0.109, "energy_above_hull_meV_per_atom": 34, "cohesive_energy_eV_per_atom": 3.72, "band_gap_eV": 0.0, "states_at_fermi_level_per_eV_per_atom": 0.43, "unenhanced_sommerfeld_coefficient_mJ_per_K2_per_mol_of_atoms": 1.01, "density_g_per_cm3": 13.87, "volume_Å3_per_atom": 16.53, "magnetic_order": "antiferromagnetic", "kind_of_order_is_decided_in_this_method": true, "net_moment_μB_per_formula_unit": 0.0, "formation_energy_with_spin_orbit_eV_per_atom": -0.115, "band_gap_with_spin_orbit_eV": 0.0, "states_at_fermi_level_with_spin_orbit_per_eV_per_atom": 0.44, "dimensions_of_bonding": 3, "is_polar": false, "nearest_neighbours_Å": {"Cr–Au": 2.78, "Pd–Au": 2.78}, "neighbours": {"Cr": "8 Au at 2.78 Å and 6 Pd at 3.21 Å", "Pd": "8 Au at 2.78 Å and 6 Cr at 3.21 Å", "Au": "4 Pd at 2.78 Å, 4 Cr at 2.78 Å and 6 Au at 3.21 Å"}, "lowest_mixture_of_other_formulas": [{"formula": "Pd3Au8", "space_group": "C2/m", "share_of_atoms": 0.344, "formation_energy_eV_per_atom": -0.099, "structure_is_from": "Alexandria"}, {"formula": "CrAu", "space_group": "P4/mmm", "share_of_atoms": 0.344, "formation_energy_eV_per_atom": -0.147, "structure_is_by_analogy": true}, {"formula": "CrPd2Au", "space_group": "P4/mmm", "share_of_atoms": 0.312, "formation_energy_eV_per_atom": -0.19, "structure_is_from": "Alexandria"}], "energy_above_that_mixture_meV_per_atom": 34}, "run_times": {"relaxation_and_ground_state": ["The learned potential PET-OMat, first guess at the structure, which DFT may not use (4 atoms): 5 s on 4 vCPUs (AMD EPYC).", "r²SCAN single point, 7 runs (spin-polarised): from 5 s (4 atoms, 5×5×5 k-mesh) to 28 s (8 atoms, 640 k-points) on 4 vCPUs (Intel Xeon), summing to 1.7 min.", "r²SCAN single point (16 atoms, 216 k-points, spin-polarised, light settings): 12 s on 16 vCPUs (Intel Xeon).", "r²SCAN relaxation (4 atoms, 8×8×8 k-mesh, spin-polarised, 4 steps): 10 s on 4 vCPUs (Intel Xeon).", "r²SCAN relaxation (4 atoms, 15×15×15 k-mesh, spin-polarised, 4 steps): 6 s on 16 vCPUs (Intel Xeon).", "r²SCAN single point with band energies (8 atoms, 640 k-points, bands at 160 k-points, spin-polarised): 13 s on 16 vCPUs (Intel Xeon).", "r²SCAN single point with density of states (8 atoms, 245 k-points, 1,960-point k-mesh for the density of states, spin-polarised): 14 s on 16 vCPUs (Intel Xeon).", "r²SCAN+SOC single point with density of states (8 atoms, 245 k-points, 1,960-point k-mesh for the density of states): 39 s on 16 vCPUs (Intel Xeon).", "Together these used 30 vCPU-minutes."]}}